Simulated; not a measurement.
{"formula": "K2SnCl6", "space_group": "P4/mnc", "property": "Bader charges", "method": {"name": "r²SCAN+rVV10, with Bader's analysis of the density", "program": "our DFT code", "known_error": "In our tests on over 100 crystals, our DFT code's and VASP's mean charges of an element differed by 0.01 e in the median, and by about 0.3 e at most, in perchlorates, where our DFT code's match a calculation with all the electrons."}, "notes": ["A Bader charge is not an oxidation state: in a salt it's usually smaller, and in an alloy it also counts how the atoms share the space.", "Our own script averages the atoms' charges, and gives any maximum of the density on a bond between two like atoms of a non-metal or metalloid to those atoms.", "The values leave out spin–orbit coupling.", "The remaining notes are on the crystal's structure and ground state.", "The gap of a halide in r²SCAN+rVV10 is typically 25 to 35% too narrow, by our tests."], "structure": {"cell": {"a": 6.876, "c": 10.22}, "sites": [["K", "4d", 0, 0.5, 0.25], ["Sn", "2a", 0, 0, 0], ["Cl", "4e", 0, 0, 0.24], ["Cl", "8h", 0.2028, 0.2907, 0]], "relaxed_in": "r²SCAN+rVV10", "starting_structure": "a measured one from the Crystallography Open Database"}, "values": {"mean_charges_e": {"K": 0.89, "Sn": 2.13, "Cl": -0.65}, "mean_basin_volumes_Å3": {"K": 21.8, "Sn": 12.2, "Cl": 31.0}}, "ground_state": {"method": "r²SCAN+rVV10", "program": "our DFT code", "energy_above_hull_meV_per_atom": 0, "magnetic_order": "none"}, "run_times": {"this_property": ["Our DFT code, r²SCAN+rVV10 single point with Bader charges (18 atoms, 96 k-points): 36 s on 4 vCPUs (AMD EPYC)."]}}